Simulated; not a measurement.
{"formula": "AgAl3As2Se2", "space_group": "P-4m2", "property": "point defect", "of": {"defect": "O on As's site"}, "method": {"name": "r²SCAN supercell at one k-point, searched from several starting structures in PBEsol, corrected for its size, and set against HSE06's band edges", "program": "VASP 6.6.1, with our DFT code for the band edges and the permittivity, and pydefect 0.10.1 for the correction", "known_error": "Twenty donors' levels were 0.15 eV from measured ones on average, but the seven deeper than 0.1 eV were 0.4 off and the worst 1.4; formation energies were 0.5 eV off for Schottky and Frenkel pairs, nearly all in halides, and a like calculation of neutral oxygen vacancies was 0.8 eV off."}, "notes": ["Charges from +1 to −1 were calculated, in a supercell of 64 atoms whose images lie 11.3 Å apart. There, at one mean-value k-point, away from Γ, VASP relaxed nine defect structures with PBEsol, and then, with r²SCAN, the best at each charge that the defect held. A relaxation stops, often at its first step in the second functional, once it is predicted to gain under 4 meV more in the first or 8 meV in the second, and that gain is counted. One that runs out of steps may have up to 50 meV left. The size correction (after Kumagai and Oba) uses a static permittivity of 8.9 to 9.4 by axis.", "O₂ is taken as no richer than at 1000 K and 1 bar, and all else is at 0 K.", "The remaining notes are on the crystal's structure and ground state.", "r²SCAN puts Cu's and Ag's filled d levels too high, so such a compound's gap is typically 0.6 to 1.1 eV too narrow, and can close."], "caution": "Some of these results are doubtful; see the notes after them.", "structure": {"cell": {"a": 3.989, "c": 11.963}, "sites": [["Ag", "1a", 0, 0, 0], ["Al", "1d", 0, 0, 0.5], ["Al", "2f", 0.5, 0.5, 0.2622], ["As", "2g", 0, 0.5, 0.3806], ["Se", "2g", 0, 0.5, 0.8536]], "relaxed_in": "r²SCAN", "starting_structure": "a calculated one, made by putting other elements into a structure from the Materials Project or the Crystallography Open Database and relaxing it with the learned potential PET-OMat"}, "values": {"host_band_gap_eV": 2.06, "stable_charges": [1, 0, -1], "transition_levels": [{"charges": "+1/0", "above_valence_band_eV": 1.21, "below_conduction_band_eV": 0.86}, {"charges": "0/-1", "above_valence_band_eV": 1.3, "below_conduction_band_eV": 0.76}], "formation_energy_with_fermi_level_at_valence_band_top_eV": {"+1": 2.03, "0": 3.23, "-1": 4.53}, "formation_energy_with_fermi_level_in_mid_gap_eV": 3.06, "growth_for_these_energies": {"favours_the_defect": "most", "chemical_potentials_from_elements_at_0_K_eV": {"O": -4.73, "As": -0.08}, "in_equilibrium_with": ["the phases into which the crystal would decompose, in its place", "elemental Ag", "solid AlAs from the Materials Project", "solid AgAlSe₂ from the Materials Project", "solid Al₂O₃ from the Materials Project", "solid Al₂Se₃ from the Materials Project"]}, "unpaired_electrons": {"+1": 0, "0": 1, "-1": 0}, "capture_of_a_carrier": {"charge_before": 0, "captures": "hole", "zero_phonon_line_eV": 1.21, "relaxation_energy_eV": 0.51, "mean_phonon_energy_meV": 32, "huang_rhys_factor": 16.0, "classical_barrier_to_nonradiative_capture_eV": 0.24, "emission_peak_if_radiative_eV": 0.7, "emission_width_at_300_K_eV": 0.4}}, "ground_state": {"method": "r²SCAN", "program": "our DFT code", "energy_above_hull_meV_per_atom": 18, "magnetic_order": "none"}, "notes_on_the_results": {"notes": ["Aligned by the mean electrostatic potential, HSE06's valence-band top lies 0.34 eV below r²SCAN's, and its conduction-band bottom 0.07 eV above r²SCAN's, whose gap is 1.64 eV with the supercell's settings. Unless it is said below, a deep level stays put while those edges move, so its depth changes by that edge's shift.", "At a charge of +1, it has 3 Al at 1.91 Å, where As had 4 Al at 2.45 Å (of which 1 Al is now 3.61 Å away), and lies 0.6 Å off the site. At a charge of 0, with one unpaired electron and 40% of the atoms' spin on one Al, it has 3 Al at 1.90 Å, where As had 4 Al at 2.45 Å (of which 1 Al is now 3.23 Å away), and lies 0.7 Å off the site. At a charge of −1, it has 3 Al at 1.83 to 1.99 Å, where As had 4 Al at 2.45 Å (of which 1 Al is now 3.15 Å away), and lies 0.9 Å off the site, and one Al atom has moved 0.9 Å towards the defect's site.", "These energies put the crystal 18 meV per atom above its competing phases of other formulas, which is within the functional's error, so it is taken as level with them, which narrows the chemical potentials' range or fixes them.", "At a charge of 0 the defect can capture a hole from the valence-band top, which frees 1.21 eV. The atoms then move, by 3.0 amu^½ Å in mass-weighted distance, and give 0.51 eV to phonons, so the emission peaks at 0.70 eV. Of that relaxation, 0.05 eV is the correction for the cell's size, mostly for the ions' polarisation beyond it. The motion and its forces are only those within the cell. By the forces that set off that motion, the phonons' mean energy is 32 meV, and so the Huang–Rhys factor is 16. That makes the band 0.30 eV wide at half its height in the cold, and 0.40 eV at 300 K. The two states' parabolas cross 0.24 eV up, which is the classical barrier to capture without light. Any error in HSE06's gap passes into these energies. Stiff modes rule the phonons' mean energy, so the Huang–Rhys factor is a lower bound. In our tests in GaN, this method's emission peaks were 0.15 to 0.9 eV too low.", "The charge 0 is stable by only 0.05 eV, which is within this method's error, so it may not be stable at all. Only the nearest neighbours are listed, so longer bonds may be left out."]}, "run_times": {"this_property": ["Our DFT code, r²SCAN single point (8 atoms, 50 k-points): 8 s on 4 vCPUs (AMD EPYC).", "Our DFT code, HSE06 single point with band energies (8 atoms, 50 k-points, bands at 2 k-points): 29 s on 16 vCPUs (AMD EPYC).", "Our DFT code, r²SCAN single point with band energies (8 atoms, 150 k-points, bands at 4 k-points): 11 s on 4 vCPUs (AMD EPYC).", "Our DFT code, r²SCAN DFPT Γ-point phonons, permittivity and Born charges with their ground state (8 atoms, 100 k-points, further k-points of its own for the field's response): 30 s on 16 vCPUs (AMD EPYC).", "pydefect, finite-size charge corrections, 9 runs: 2 to 3 s each on 4 vCPUs (AMD EPYC), summing to 22 s.", "Its runs, timed or not, include those on the perfect crystal, and any on an element, but not those behind its hull of competing phases."]}}